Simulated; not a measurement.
{"reaction": "[Ru(C₂H₄NO₂)(H₂O)₄]⁺ ⇌ [Ru(C₂H₄NO₂)(OH)(H₂O)₃] + H⁺", "what": "Loss of a proton from Ru(II) with 1 × glycinate, at a net charge of +1", "ligand": {"name": "glycinate", "as_a_neutral_molecule": "C₂H₅NO₂", "SMILES_without_its_movable_protons,_and_with_its_donors_numbered": "[NH2:1]CC([O-:2])=[O:3]"}, "about": "An equilibrium in water at 25 °C and infinite dilution, of the sort that decides what wet etches, cleans and polishes dissolve and keep in solution. A complex here has one central atom, and is given in its lowest form found, with whatever number of bound waters that has. Ions and ligands are crossed to fill series, so many of these species would really precipitate, polymerise or react further, or form too slowly to be seen, and none of that is considered.", "series": ["Loss of a proton from M(II) with 1 × glycinate, at a net charge of +1", "Loss of a proton from Ru(II) with 1 × L, at a net charge of +1", "Loss of a proton from Ru(II) with n × glycinate, at a net charge of +2 − n", "Loss of a proton from Ru(II) with 1 × glycinate, at a net charge of q"], "method": {"solvent": "There are two models of the water, both inside a continuum. The fuller one gives each solute 12 explicit outer waters, beyond any that are bound to its centre. The other has no outer waters. The continuum has no hydrogen bonds, and hydrates small or highly charged ions too weakly, so without outer waters a reaction that neutralises charge is often too favourable by many powers of ten.", "structures": "The learned potential OrbMol-v2, with a cheap continuum and corrections from DFT, searched the number of bound waters, the donors, the protons' places, the shape and the conformation. The lowest forms were then relaxed in B3LYP-D4 by PySCF, in C-PCM water with SMD's radii, with def2-SVP on H to F, def2-TZVP on heavier atoms (less the main groups' f functions), and diffuse functions on N, chalcogens and halogens. They were ranked by their free energy in ωB97M-V, the main method, less 8 kJ/mol for each bound water, which is our estimate of its gain from outer waters. The lowest was given outer waters, as were any close second and any likely form with one or two more bound waters, which may last only among outer ones. The lowest of those was then taken, by that method and the potential's vibrations, or by DFT's own where those were in doubt. It's used in every method. The model with no outer waters uses the form from which that cluster was begun, which needn't be its own lowest. Except under its clusters, a species is described below as it is with no outer waters.", "outer_waters": "The learned potential searched about 250 arrangements of the outer waters on that form, and B3LYP-D4 relaxed the whole of the likeliest cluster in which the solute keeps its protons and ligands. Its vibrations are from one-sided differences of DFT's forces, less the potential's estimate of their anharmonic error. A solute X has the chemical potential of X(H₂O)₁₂, less that of (H₂O)₁₂ at a twelfth of the liquid's concentration. One minimum so stands for the liquid's many arrangements. Bound waters may come off as it relaxes, which leaves more than 12 outer ones, and those further ones are subtracted at water's own chemical potential. The solute's conformation isn't searched again among the waters, so it may keep an inner hydrogen bond that they would really open. A free ligand, or an ion with only water's ligands, usually has the mean of two or three independent searches. Any CCSD(T) value with outer waters is ωB97M-V's, plus what CCSD(T) changes in the reaction without them, in which each proton is for this counted as H₃O⁺ less H₂O. There is none if a species has another form among the waters.", "free_energies": "All methods share the terms for nuclear motion: a rigid rotor with B3LYP-D4's unscaled harmonic vibrations, from differences of its forces, with Grimme's free-rotor entropy for modes under about 100 cm⁻¹. Small imaginary wavenumbers, which waters' nearly free turns often give, count as real. The terms include the spin's multiplicity and the symmetry number, which for a complex and its clusters is that of its donors on the nearest ideal polyhedron, halved if it's chiral and its ligand isn't. A linear complex has the whole molecule's, if that is larger. Other forms, conformers and orbital degeneracy aren't counted. Solutes are at 1 mol/L, and water is the pure liquid.", "energies": "Final energies are single points by PySCF, in the def2-TZVPD basis with density fitting, in SMD's continuum of water at 25 °C, with SMD18's radii for Br and I and at least 2 Å for each metal. Elements past Kr have def2's scalar-relativistic core potentials, and there is no other relativity, no spin–orbit coupling and no counterpoise correction. The second continuum is C-PCM, with 1.2 times the van der Waals radii (1.32 Å for H, and at least 2.4 Å for metals) and no surface tensions. The values in a vacuum are on the same structures. There most ions with two or more negative charges don't bind their last electrons, which only the basis holds in. CCSD(T) is a composite estimate of its basis limit in a vacuum, with ωB97M-V's solvation energy added: Hartree–Fock in quadruple zeta, MP2's correlation extrapolated from triple and quadruple zeta (both by PySCF), and Psi4's DLPNO-CCSD(T) less its local MP2 in triple zeta, with its normal cut-offs, but for a tight one on pairs and looser ones on triples. The bases are jun-cc-pV(n+d)Z for H, B to F and Al to Cl, cc-pwCVnZ for the d block, and aug-cc-pwCVnZ less its highest diffuse shell for the heavier p block, with core potentials from Cu on. The d block's outer cores and the heavier p block's d shells are correlated, and other cores are frozen. On 14 small reactions of ours, the local approximation was 0.014 eV (0.6% of their mean size) from canonical CCSD(T) on average, and at most 0.04 eV (3%), and bound every complex a little too weakly. ", "water": "With outer waters, a water molecule's chemical potential is the step from (H₂O)₁₂ to (H₂O)₁₃, by the means of about 16 searches of each. Without them, it's that of one molecule in the continuum, at 55.34 mol/L.", "protons": "With outer waters, the proton's chemical potential is calculated, as the step from (H₂O)₁₂ to H⁺(H₂O)₁₂. Without them it isn't calculated: its hydration free energy is −1112.5 kJ/mol, which Tissandier and colleagues derived from measurements (as given by Kelly, Cramer and Truhlar, J. Phys. Chem. B 111, 408).", "properties": "Charges, spins and Wiberg's bond orders are of ωB97M-V's orbitals in SMD, in intrinsic atomic orbitals that are built on the free atoms' Hartree–Fock orbitals. The frontier levels are that calculation's too, where the lowest empty one is often a diffuse state, and the dipole is about the centre of mass.", "tests": "Of 464 species that were searched again with twice the starts, 13 came out over 14 kJ/mol lower with outer waters, which is 2.5 powers of ten in a constant, and 13 as much higher. The largest fall was 25 kJ/mol. Of 925 searches of outer waters on ions that had several, 1 ended over 25 kJ/mol above their middle one, or the lower of two. Such a stray is left out, but wouldn't be noticed in a complex with a ligand, which nearly always has only one. In 189 reactions with no outer waters, ωB97M-V/def2-QZVPPD was 2.9 kJ/mol from the main method on average (4.2% of their free energies' mean size). In 189 reactions with no outer waters, ωB97M-V by Psi4 was 0.9 kJ/mol from the main method on average (1.3% of their free energies' mean size).", "runs": "The runs below include those on rival forms, whose warnings needn't apply to the forms that are used."}, "results": [{"model": "with 12 outer waters", "equation": "[Ru(C₂H₄NO₂)(H₂O)₄]⁺ ⇌ [Ru(C₂H₄NO₂)(OH)(H₂O)₃] + H⁺", "known_error": "Against 183 pKa values of complexes and oxoacids that were measured, or follow from measured constants, ωB97M-V's values with 12 outer waters were 1.6 powers of ten off on average (26% of their mean size), with a mean error of −0.3. The other methods' average misses were: PBE0-D3(BJ) 2.2, r²SCAN-D4 2.6, CCSD(T) 2.1 (on 81). Between like-charged cases that differ only in the ion or the ligand, the 1548 changes were off by 55% of their measured mean size, and 90% of the 1221 of a power of ten or more had the right sign. Within one oxidation state, the 563 changes were off by 80% of their measured mean size, and 85% of the 362 of a power of ten or more had the right sign. The check of ωB97M-V, whose marks were 2 powers of ten, 50% and 85%, was missed. For the 50 with this case's charges, the mean error was −0.1, with a standard deviation of 2.5. Too few have this ion or this ligand to give an error for those.", "scatter": "Independent searches of one solute's outer waters scatter by about 6 kJ/mol, which here is a standard deviation of about 1.4 in the value.", "pKa": {"ωB97M-V": 9.9, "PBE0-D3(BJ)": 7.6, "r²SCAN-D4": 6.6, "CCSD(T)": 10.3}, "agreement": "The 4 methods agree in sign, and span 3.7, or 37% of ωB97M-V's value. They share the structures and the model of the water, whose errors aren't in that spread."}, {"model": "with no outer waters", "equation": "[Ru(C₂H₄NO₂)(H₂O)₄]⁺ ⇌ [Ru(C₂H₄NO₂)(OH)(H₂O)₃] + H⁺", "known_error": "Against 184 pKa values of complexes and oxoacids that were measured, or follow from measured constants, ωB97M-V's values with no outer waters were 3.7 powers of ten off on average (61% of their mean size), with a mean error of −1.6. The other methods' average misses were: PBE0-D3(BJ) 3.7, r²SCAN-D4 3.6, LC-ωPBE-D3(BJ) 3.8, CCSD(T) 4.3 (on 98). Between like-charged cases that differ only in the ion or the ligand, the 1583 changes were off by 91% of their measured mean size, and 87% of the 1256 of a power of ten or more had the right sign. Within one oxidation state, the 564 changes were off by 118% of their measured mean size, and 85% of the 363 of a power of ten or more had the right sign. The check of ωB97M-V, whose marks were 2 powers of ten, 50% and 85%, was missed. For the 50 with this case's charges, the mean error was −2.6, with a standard deviation of 3.1. Too few have this ion or this ligand to give an error for those.", "pKa": {"ωB97M-V": 10.8, "PBE0-D3(BJ)": 13.2, "r²SCAN-D4": 11.1, "LC-ωPBE-D3(BJ)": 13.9, "CCSD(T)": 12.9}, "agreement": "The 5 methods agree in sign, and span 3.1, or 29% of ωB97M-V's value. They share the structures and the model of the water, whose errors aren't in that spread.", "in_another_continuum": {"ωB97M-V in C-PCM": 11.4}}], "free_energy's_parts_kJ_per_mol": {"ωB97M-V energy in a vacuum": 1039.6, "ωB97M-V SMD solvation": 192.1, "the protons' cited hydration": -1112.5, "B3LYP-D4 nuclear motion, with spin and symmetry": -57.8, "total with no outer waters": 61.5, "ωB97M-V change to the model with outer waters": -4.9, "total with 12 outer waters": 56.6}, "species": [{"species": "[Ru(C₂H₄NO₂)(H₂O)₄]⁺", "spin": "singlet", "spins_tried": ["singlet"], "coordination_number": 6, "shape": "octahedral", "opposite_each_other": ["H₂O and H₂O", "H₂O and amine N of C₂H₄NO₂", "H₂O and carboxyl O of C₂H₄NO₂"], "bonds_to_the_centre": [{"donor": "carboxyl O of C₂H₄NO₂", "B3LYP-D4_lengths_Å": [2.077], "ωB97M-V_bond_orders": [0.37]}, {"donor": "amine N of C₂H₄NO₂", "B3LYP-D4_lengths_Å": [2.088], "ωB97M-V_bond_orders": [0.44]}, {"donor": "H₂O", "B3LYP-D4_lengths_Å": [2.144, 2.148, 2.175, 2.192], "ωB97M-V_bond_orders": [0.28, 0.28, 0.25, 0.23]}], "ωB97M-V_charges_e": {"Ru": 0.86, "C₂H₄NO₂": -0.49, "H₂O, on average": 0.16}, "most_positive_proton": {"on": "O", "ωB97M-V_charge_e": 0.434, "B3LYP-D4_bond_length_Å": 0.971}, "ωB97M-V_levels_eV": {"highest filled": -7.854, "lowest empty": 0.475}, "ωB97M-V_dipole_D": 19.16, "ωB97M-V_SMD_solvation_energy_kJ_per_mol": -419.3, "CCSD_T1_diagnostic": 0.016, "B3LYP-D4_zero_point_energy_kJ_per_mol": 451.0, "symmetry_number": 1, "searched": {"relaxations by the learned potential": 528, "constitutions ranked by DFT": 47, "forms that DFT began to relax": 8}, "other_forms": [{"form": "[Ru(C₂H₄NO₂)(H₂O)₅]⁺", "spin": "singlet", "shape": "octahedral", "donors": {"amine N of C₂H₄NO₂": 1, "H₂O": 5}, "free_energy_above_it_with_no_outer_waters_kJ_per_mol": {"ωB97M-V": 35.7, "PBE0-D3(BJ)": 36.9, "r²SCAN-D4": 36.1, "LC-ωPBE-D3(BJ)": 39.8}}], "B3LYP-D4_harmonic_wavenumbers_cm⁻¹": "86i 69i 59 93 96 116 121 124 141 158 164 174 177 213 291 340 362 366 373 382 475 501 521 539 544 549 590 633 669 674 690 702 756 917 950 1051 1133 1168 1314 1351 1397 1429 1589 1592 1594 1595 1602 1622 3074 3133 3459 3520 3726 3733 3739 3743 3799 3803 3810 3814", "B3LYP-D4_atoms_Å": "Ru 0.000 0.000 0.000; N 1.036 0.349 1.779; C 2.469 0.571 1.466; C 2.667 1.098 0.046; O 1.693 0.920 -0.775; O 3.746 1.631 -0.267; H 0.656 1.182 2.238; H 0.954 -0.403 2.467; H 2.995 -0.395 1.519; H 2.946 1.251 2.186; O -0.955 -0.324 -1.947; O -0.896 1.936 0.215; O -1.731 -0.977 0.885; O 0.938 -1.924 -0.184; H -1.737 2.035 -0.261; H -1.926 -0.286 -1.924; H -2.410 -1.235 0.239; H 0.814 -2.320 -1.063; H -2.201 -0.431 1.536; H -0.325 2.642 -0.133; H 0.588 -2.582 0.439; H -0.695 0.325 -2.621", "its_clusters_with_outer_waters": [{"hydrogen_bonds_given_to_the_outer_waters": 9, "hydrogen_bonds_taken_from_them": 5, "ωB97M-V_charge_on_them_e": 0.31, "B3LYP-D4_bonds_to_the_centre_Å": {"carboxyl O of C₂H₄NO₂": [2.07], "amine N of C₂H₄NO₂": [2.103], "H₂O": [2.144, 2.168, 2.183, 2.209]}, "ωB97M-V_chemical_potential_less_that_with_no_outer_waters_kJ_per_mol": -25.9}], "the_first_cluster's_B3LYP-D4_atoms_Å": "Ru 0.000 0.000 0.000; N 1.292 -0.010 1.659; C 2.677 -0.260 1.185; C 2.868 0.136 -0.274; O 1.802 0.394 -0.939; O 4.007 0.155 -0.781; H 1.253 0.884 2.156; H 1.048 -0.716 2.356; H 2.886 -1.338 1.248; H 3.425 0.257 1.804; O -1.140 0.111 -1.889; O -0.476 2.099 0.255; O -1.896 -0.459 0.979; O 0.459 -2.088 -0.165; H -1.428 2.195 0.037; H -1.293 -0.785 -2.298; H -2.561 0.175 0.634; H 0.876 -2.304 -1.044; H -1.829 -0.286 1.960; H -0.001 2.702 -0.384; H -0.381 -2.599 -0.151; H -0.565 0.596 -2.526; O 0.772 3.644 -1.543; H 0.210 4.368 -1.858; H 0.814 2.998 -2.289; O 3.441 -0.999 -3.363; H 3.670 -0.487 -2.558; H 3.161 -0.339 -4.031; O -0.212 2.441 2.992; H -0.328 2.475 2.016; H -0.599 3.273 3.345; O -3.361 -2.655 -4.829; H -3.508 -3.577 -5.092; H -4.243 -2.327 -4.591; O 1.373 -2.677 -2.611; H 2.028 -2.017 -2.945; H 0.503 -2.467 -3.004; O -1.467 -2.360 -2.844; H -2.174 -2.490 -3.520; H -1.806 -2.744 -2.009; O -3.065 1.512 -0.570; H -2.587 1.048 -1.296; H -3.885 1.863 -0.946; O 0.876 1.473 -3.187; H 1.354 1.297 -4.026; H 1.418 1.041 -2.482; O -1.293 4.751 4.104; H -2.204 4.926 3.821; H -0.807 5.557 3.867; O -1.496 0.121 3.541; H -2.289 0.285 4.073; H -1.061 1.009 3.429; O 2.468 0.779 -5.364; H 2.086 0.320 -6.129; H 3.071 1.439 -5.741; O -2.155 -2.944 -0.168; H -2.533 -3.653 0.373; H -2.267 -2.110 0.346"}, {"species": "[Ru(C₂H₄NO₂)(OH)(H₂O)₃]", "spin": "singlet", "spins_tried": ["singlet"], "coordination_number": 6, "shape": "octahedral", "opposite_each_other": ["H₂O and OH", "H₂O and amine N of C₂H₄NO₂", "H₂O and carboxyl O of C₂H₄NO₂"], "bonds_to_the_centre": [{"donor": "amine N of C₂H₄NO₂", "B3LYP-D4_lengths_Å": [2.09], "ωB97M-V_bond_orders": [0.43]}, {"donor": "carboxyl O of C₂H₄NO₂", "B3LYP-D4_lengths_Å": [2.091], "ωB97M-V_bond_orders": [0.35]}, {"donor": "OH", "B3LYP-D4_lengths_Å": [2.08], "ωB97M-V_bond_orders": [0.45]}, {"donor": "H₂O", "B3LYP-D4_lengths_Å": [2.18, 2.208, 2.216], "ωB97M-V_bond_orders": [0.25, 0.22, 0.22]}], "ωB97M-V_charges_e": {"Ru": 0.83, "C₂H₄NO₂": -0.53, "H₂O, on average": 0.13, "OH": -0.69}, "most_positive_proton": {"on": "O", "ωB97M-V_charge_e": 0.43, "B3LYP-D4_bond_length_Å": 0.97}, "ωB97M-V_levels_eV": {"highest filled": -7.052, "lowest empty": 0.607}, "ωB97M-V_dipole_D": 16.16, "ωB97M-V_SMD_solvation_energy_kJ_per_mol": -227.2, "CCSD_T1_diagnostic": 0.0172, "B3LYP-D4_zero_point_energy_kJ_per_mol": 414.0, "symmetry_number": 0.5, "searched": {"relaxations by the learned potential": 176, "constitutions ranked by DFT": 21, "forms that DFT began to relax": 10}, "B3LYP-D4_harmonic_wavenumbers_cm⁻¹": "40i 53 64 84 103 108 122 129 136 152 159 173 185 210 281 322 323 348 359 453 469 499 507 514 540 590 600 610 644 684 751 814 916 949 1049 1121 1164 1312 1352 1400 1430 1578 1584 1585 1598 1610 3066 3124 3455 3517 3697 3730 3743 3785 3796 3804 3819", "B3LYP-D4_atoms_Å": "Ru 0.000 0.000 0.000; N -0.010 -1.939 -0.781; C -0.931 -1.981 -1.942; C -1.038 -0.621 -2.627; O -0.707 0.402 -1.927; O -1.470 -0.553 -3.795; H -0.284 -2.661 -0.109; H 0.934 -2.193 -1.086; H -1.940 -2.230 -1.579; H -0.641 -2.749 -2.675; O 0.693 -0.525 2.000; O 2.032 0.235 -0.853; O -0.058 2.104 0.666; O -1.880 -0.199 0.866; H 1.145 0.196 2.468; H -0.118 -0.687 2.515; H 2.637 0.768 -0.314; H 2.007 0.683 -1.714; H -0.944 2.316 1.005; H 0.540 2.295 1.407; H -2.439 -0.799 0.353", "its_clusters_with_outer_waters": [{"hydrogen_bonds_given_to_the_outer_waters": 8, "hydrogen_bonds_taken_from_them": 7, "ωB97M-V_charge_on_them_e": -0.13, "B3LYP-D4_bonds_to_the_centre_Å": {"carboxyl O of C₂H₄NO₂": [2.081], "amine N of C₂H₄NO₂": [2.097], "OH": [2.115], "H₂O": [2.192, 2.203, 2.213]}, "ωB97M-V_chemical_potential_less_that_with_no_outer_waters_kJ_per_mol": -37.9}], "the_first_cluster's_B3LYP-D4_atoms_Å": "Ru 0.000 0.000 0.000; N 0.198 -1.833 -1.001; C -0.710 -1.839 -2.170; C -1.063 -0.436 -2.645; O -0.773 0.535 -1.857; O -1.658 -0.281 -3.732; H 0.010 -2.669 -0.434; H 1.162 -1.928 -1.328; H -1.661 -2.309 -1.877; H -0.303 -2.417 -3.012; O 0.758 -0.612 1.976; O 2.016 0.488 -0.707; O -0.214 2.050 0.804; O -1.931 -0.517 0.691; H 0.600 0.129 2.610; H 0.153 -1.334 2.285; H 2.664 0.040 -0.109; H 2.179 1.461 -0.624; H -1.057 2.430 0.485; H -0.219 2.051 1.794; H -2.508 -0.859 -0.017; O -0.527 -4.317 0.655; H -0.823 -3.680 1.351; H 0.289 -4.706 1.005; O 3.340 -0.978 1.150; H 2.477 -0.929 1.625; H 3.981 -0.547 1.735; O -4.180 -1.238 -1.107; H -4.764 -0.924 -0.381; H -4.152 -0.480 -1.731; O -3.433 1.365 1.507; H -2.792 0.614 1.192; H -3.303 2.063 0.842; O 1.969 3.177 -0.386; H 1.158 2.952 0.130; H 2.583 3.563 0.257; O -4.010 0.998 -2.848; H -3.659 1.653 -2.215; H -3.206 0.654 -3.296; O -2.603 1.558 4.066; H -2.932 2.366 4.488; H -2.958 1.580 3.137; O -5.643 -0.161 1.047; H -4.914 0.483 1.240; H -6.394 0.382 0.763; O 0.007 1.579 3.443; H -0.928 1.589 3.787; H 0.530 2.134 4.040; O -1.282 -2.326 2.339; H -1.855 -2.354 3.119; H -1.671 -1.617 1.691; O 2.195 -0.366 -3.341; H 3.136 -0.435 -3.555; H 2.174 -0.049 -2.409; O -2.356 2.594 -0.991; H -1.770 1.927 -1.425; H -2.174 3.430 -1.444"}], "run_times": ["a search by a learned potential (OrbMol-v2, with a cheap continuum), with single points by B3LYP-D4 in C-PCM water in PySCF, 2 runs (3 to 25 atoms): 18 to 417 s each on 8 vCPUs (AMD EPYC).", "relaxation of the likeliest forms by B3LYP-D4 in C-PCM water, in PySCF, 3 runs (22 to 25 atoms): 231 to 938 s each on 8 vCPUs (AMD EPYC, Intel Xeon).", "a search by a learned potential (OrbMol-v2, with a cheap continuum), with single points and forces by B3LYP-D4 in C-PCM water in PySCF, 3 runs (24 to 25 atoms): 576 to 665 s each on 8 vCPUs (AMD EPYC).", "relaxation of the likeliest forms by B3LYP-D4 in C-PCM water, in PySCF (3 atoms): 17 s on 4 vCPUs (AMD EPYC).", "vibrations by B3LYP-D4 in C-PCM water, in PySCF (3 atoms): 5 s on 4 vCPUs (AMD EPYC).", "def2-TZVPD single points in PySCF, in four functionals in SMD water, and in ωB97M-V also in C-PCM and a vacuum, 9 runs (3 to 25 atoms): 11 to 914 s each on 4 vCPUs (AMD EPYC, Intel Xeon).", "vibrations by B3LYP-D4 in C-PCM water, in PySCF, 3 runs (21 to 25 atoms): 510 to 772 s each on 16 vCPUs (AMD EPYC, Intel Xeon).", "a search of outer waters by a learned potential (OrbMol-v2, with a cheap continuum), 2 runs (57 to 58 atoms): 741 to 749 s each on 32 vCPUs (Intel Xeon).", "relaxation with outer waters by B3LYP-D4 in C-PCM water, in PySCF, 2 runs (57 to 58 atoms): 842 to 1,236 s each on 16 vCPUs (AMD EPYC).", "vibrations with outer waters by B3LYP-D4 in C-PCM water, in PySCF, 6 runs (57 to 58 atoms): 1,776 to 2,946 s each on 32 vCPUs (AMD EPYC).", "def2-TZVPD single points in PySCF, in three functionals in SMD water, 2 runs (57 to 58 atoms): 826 to 1,041 s each on 32 vCPUs (AMD EPYC)."]}